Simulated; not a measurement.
{"formula": "TbCd2", "space_group": "P6/mmm", "property": "plasma frequency and Fermi velocity", "method": {"name": "r²SCAN", "program": "Our DFT code and BoltzTraP2 26.3.1", "known_error": "In our tests on 28 metals, its plasma frequencies missed the measured ones by 13% in the median and were mostly too high, most of all in the magnets Fe and FeSn, at 1.7 and 2.6 times the measured."}, "notes": ["BoltzTraP2 interpolated the bands from 560 irreducible k-points. The sums over the Fermi surface are at 300 K, without spin–orbit coupling. The plasma frequency is Drude's, unscreened. All electrons are taken to have one mean free path λ, which isn't calculated. Correlations that make electrons heavier are left out.", "These are the figures of the magnetic order that is given, and can change much with that order.", "The remaining notes are on the crystal's structure and ground state.", "Tb is calculated as trivalent, with its 4f electrons held in the core, so their moment and levels are left out. Its PAW file is pslibrary's, regenerated with an added f projector that was set by agreement with VASP."], "caution": "The crystal's structure or ground state is in some doubt; see the notes after the results.", "values": {"plasma_frequency_eV": 5.19, "rms_fermi_velocity_1e5_m_per_s": 6.4, "resistivity_times_mean_free_path_1e-16_ohm_m2": 12.3, "lowest_plasma_frequency_eV": 4.57, "highest_plasma_frequency_eV": 6.25, "resistivity_times_mean_free_path_along_best_axis_1e-16_ohm_m2": 8.3, "resistivity_times_mean_free_path_along_worst_axis_1e-16_ohm_m2": 16.2, "spin_polarisation_of_current_percent": 6}, "structure": {"cell": {"a": 4.907, "c": 3.49}, "sites": [["Tb", "1a", 0, 0, 0], ["Cd", "2d", "1/3", "2/3", 0.5]], "relaxed_in": "r²SCAN", "starting_structure": "a measured one from the Crystallography Open Database"}, "ground_state": {"method": "r²SCAN", "program": "our DFT code", "energy_above_hull_meV_per_atom": 0, "magnetic_order_without_4f_moments": "ferromagnetic", "kind_of_order_is_decided_in_this_method": false}, "notes_on_the_results": {"notes": ["The plasma frequency is 4.57 eV in the ab plane and 6.25 along c, with a root mean square of 5.19.", "The resistivity times λ is 16.2 × 10⁻¹⁶ Ω m² in the ab plane and 8.30 along c, with a harmonic mean of 12.3.", "The mean plasma frequency is 3.79 eV for the majority spin and 3.55 eV for the minority spin, which add in squares. In these sums the two spins have 0.35 and 0.26 states per eV and atom, with root-mean-square velocities of 6.12 and 6.76 × 10⁵ m/s. With one relaxation time, the current's spin polarisation is 6%, in favour of the majority spin.", "The remaining notes are on the crystal's structure and ground state.", "The magnetic order is undecided, since the lowest states are too close to rank with confidence. DFT often gives a metal weak moments, outside its 4f shells, that the real one lacks, so this one's may not be real."]}, "run_times": {"this_property": ["Our DFT code, r²SCAN single point with band energies, 2 runs (3 atoms, 3,724 k-points, spin-polarised): 28 s (bands at 98 k-points) and 32 s (bands at 240 k-points) on 4 vCPUs (AMD EPYC).", "Our DFT code, r²SCAN single point with band energies, 3 runs (3 atoms, 3,724 k-points, spin-polarised): from 12 s (bands at 560 k-points) to 15 s (bands at 320 k-points) on 16 vCPUs (AMD EPYC), summing to 41 s.", "BoltzTraP2, band interpolation and Boltzmann transport, 3 runs (3 atoms, 8 bands): from 15 s (98 irreducible k-points) to 18 s (560 irreducible k-points) on 4 vCPUs (Intel Xeon), summing to 49 s.", "Together these used 18 vCPU-minutes."]}}